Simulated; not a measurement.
{"formula": "Sr2Pt", "space_group": "Fm-3m", "property": "relaxed structure and formation energy", "method": {"name": "r²SCAN", "program": "our DFT code", "known_error": "On alloys and other crystals with few anions or none in our tests, it missed measured formation enthalpies by 0.05 eV per atom and volumes by 1.5% on average. Its competing phases and elements may have used one too. Put on one zero, their energies agreed within 0.13 meV per atom in nine of ten, but about one magnetic run in fifty ended in another state."}, "notes": ["A learned potential took the relaxation's first steps, and DFT finished it. No distortion of lower symmetry was looked for, except any that an order of spins or orbitals brings, so the crystal may be unstable against one.", "The values with spin–orbit coupling rest on a further run, with no atom moved. All the others leave it out. In our tests on six compounds, our DFT code and VASP differed by 0.01 eV per atom on average in the coupling's effect on the formation energy.", "The hull is built from a list of measured and predicted phases of these elements, in the same method. Most of those were relaxed by a learned potential and then loosely by DFT, which in a few left the potential's cell as it was.", "In our tests the cohesive energies of 22 transition metals missed by 0.4 eV per atom on average, and a compound carries its elements' errors in proportion.", "The states at the Fermi level are averaged over about 0.1 eV.", "The formation energy is relative to fcc Sr (ferromagnetic in r²SCAN, unlike the real metal; the moments lower it by about 8 meV per atom) and fcc Pt.", "Its two gaps alone don't show whether spin–orbit coupling has inverted the bands."], "structure": {"cell": {"a": 7.352}, "sites": [["Sr", "8c", 0.25, 0.25, 0.25], ["Pt", "4a", 0, 0, 0]], "relaxed_in": "r²SCAN", "before_relaxation": {"source": "a calculated one from the Alexandria database", "space_group": "Fm-3m", "cell": {"a": 7.396}, "sites": [["Sr", "8c", 0.25, 0.25, 0.25], ["Pt", "4a", 0, 0, 0]]}}, "values": {"formation_energy_eV_per_atom": -0.714, "energy_above_hull_meV_per_atom": 0, "cohesive_energy_eV_per_atom": 3.8, "band_gap_eV": 0.0, "states_at_fermi_level_per_eV_per_atom": 0.1, "unenhanced_sommerfeld_coefficient_mJ_per_K2_per_mol_of_atoms": 0.24, "density_g_per_cm3": 6.19, "volume_Å3_per_atom": 33.11, "magnetic_order": "none", "formation_energy_with_spin_orbit_eV_per_atom": -0.676, "band_gap_with_spin_orbit_eV": 0.07, "dimensions_of_bonding": 3, "is_polar": false, "nearest_neighbours_Å": {"Sr–Pt": 3.18}, "neighbours": {"Sr": "4 Pt at 3.18 Å and 6 Sr at 3.68 Å", "Pt": "8 Sr at 3.18 Å [cube]"}, "lowest_mixture_of_other_formulas": [{"formula": "Sr7Pt3", "space_group": "Pnma", "share_of_atoms": 0.667, "formation_energy_eV_per_atom": -0.664, "structure_is_from": "the Materials Project"}, {"formula": "Sr3Pt2", "space_group": "R-3", "share_of_atoms": 0.333, "formation_energy_eV_per_atom": -0.808, "structure_is_from": "the Materials Project"}], "energy_above_that_mixture_meV_per_atom": -2}, "notes_on_the_results": {"notes": ["Another structure of this formula, one built by analogy with a form of Sr₂Pd, in space group Pnma, lies 40 meV per atom above the crystal.", "The relaxed crystal is itself among the listed phases, one from Alexandria.", "No lower state came from starting with parallel spins.", "It has no gap, as the valence and conduction bands overlap, by at least 0.29 eV."]}, "run_times": {"relaxation_and_ground_state": ["The learned potential PET-MAD, first guess at the structure, which DFT may not use (3 atoms): 8 s on 4 vCPUs (Intel Xeon).", "Our DFT code, r²SCAN single point, 4 runs (3 atoms): from 6 s to 7 s (both of those: 7×7×7 k-mesh, spin-polarised, light settings) on 4 vCPUs (AMD EPYC), summing to 26 s.", "Our DFT code, r²SCAN relaxation, 2 runs (3 atoms): 6 s (7×7×7 k-mesh, 2 steps) and 14 s (13×13×13 k-mesh, 4 steps) on 4 vCPUs (AMD EPYC).", "Our DFT code, r²SCAN single point with band energies, 3 runs (3 atoms, 432 k-points): from 6 s (bands at 12 k-points) to 25 s (bands at 256 k-points) on 4 vCPUs (AMD EPYC), summing to 40 s.", "Our DFT code, r²SCAN single point with density of states (3 atoms, 11×11×11 k-mesh): 10 s on 4 vCPUs (AMD EPYC).", "Our DFT code, r²SCAN+SOC single point with density of states (3 atoms, 11×11×11 k-mesh): 11 s on 16 vCPUs (AMD EPYC).", "Our DFT code, r²SCAN+SOC single point with band energies (3 atoms, 11×11×11 k-mesh, bands at 6 k-points): 15 s on 4 vCPUs (AMD EPYC).", "Our DFT code, r²SCAN+SOC single point with band energies (3 atoms, 11×11×11 k-mesh, with a search for the band edges over many further k-points): 7 s on 16 vCPUs (AMD EPYC).", "Together these used 13 vCPU-minutes."]}}